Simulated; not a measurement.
{"formula": "InTaSe4", "space_group": "C2/m", "property": "optical response and colour of a metal", "method": {"name": "r²SCAN+rVV10", "program": "dft", "known_error": "In our tests on 21 metals, its reflectance near 633 nm missed the measured one by 4 percentage points in the median, but by 19 to 28 in copper, TiN and AuAl₂, and in an earlier test by 38 in VN."}, "notes": ["The spectrum is that of independent particles, without local fields or spin–orbit coupling. The free electrons' damping isn't calculated, but taken as 0.1 eV. The transitions between bands are smeared by 0.1 eV, and their lifetimes, which would smooth peaks and dips, are left out.", "A reflectance is a flat surface's at normal incidence, and the colour is that of its mirror reflection in daylight. They and ε are means over polarisations. The film is free-standing and has that mean ε, and the sunlight is AM1.5G. The sphere is far smaller than the wavelength, and a value for a range is a mean over photon energy.", "Local fields would change ε most for light polarised perpendicular to its layers."], "caution": "Some of these results are doubtful; see the notes after them.", "values": {"unscreened_plasma_energy_of_free_electrons_eV": null, "polarisation_of_plasmon_and_onset": "none, as they are those of the mean ε", "lowest_plasmon_eV": null, "interband_onset_eV": null, "reflectance_percent": {"450 nm": 31, "550 nm": 44, "633 nm": 43, "650 nm": 43}, "permittivity_at_633_nm": {"ε1": 6.9, "ε2": 15}, "interband_ε2": {"0.5 eV": 12, "0.75 eV": 4.4, "1 eV": 2.1, "1.25 eV": 13, "1.5 eV": 16, "2 eV": 15, "3 eV": 4.9, "5 eV": 8.0}, "colour_CIELAB": {"L*": 72, "a*": -4, "b*": 14, "C*": 15}, "sunlight_absorbed_by_an_opaque_piece_percent": 60, "daylight_through_a_10_nm_film_percent": 36, "width_of_hyperbolic_range_eV": 0.0, "absorption_of_a_small_sphere_in_water_um2_per_um3": {"400 to 700 nm": 18, "700 to 1350 nm": 3.0}, "mean_interband_ε2_from_800_to_2500_nm": 8.6}, "structure": {"cell": {"a": 13.752, "b": 3.683, "c": 6.731, "beta": 118.26}, "sites": [["In", "2a", 0, 0, 0], ["Ta", "2d", 0, 0.5, 0.5], ["Se", "4i", 0.129, 0, 0.4858], ["Se", "4i", 0.3765, 0, 0.0627]], "relaxed_in": "r²SCAN+rVV10", "starting_structure": "a calculated one from the Alexandria database"}, "ground_state": {"method": "r²SCAN+rVV10", "program": "dft", "energy_above_hull_meV_per_atom": 74, "magnetic_order": "none"}, "notes_on_the_results": {"notes": ["In this method it is a semimetal, whose few free carriers depend on how the Fermi level is smeared. Their plasma energy comes out about 0.4 eV (0.6 along b, 0.2 at 6° from a and 0.1 nearly perpendicular to the ab plane), which is too rough to count as a value, and the plasmon gets none either.", "Up to 8 eV, the mean ε₂ of the transitions between bands has local peaks of 16 at 1.5 eV and 10 at 5.9 eV. It is already over 1 at 0.3 eV, the lowest energy that is looked at, so no onset is given.", "At 633 nm, by axis, ε is 3.7 + 15i nearly perpendicular to the ab plane, 7.0 + 23i along b and 9.8 + 7.2i at 7° from a. Depending on the polarisation, the reflectance runs from 32 to 52%, a contrast of 20 points.", "Between 0.5 and 5 eV, a small sphere of it in water absorbs with its most prominent peak at 2.92 eV, where its cross-section for each volume is 26 μm² per μm³ and ε is 1.1 + 5.5i for the polarisation that absorbs most. By 5 eV that cross-section has risen further, to 31. The sphere's plasmon needs ε₁ near −3.5 and a small ε₂.", "From 5.95 eV to 6.78 eV, ε₁ is negative for one polarisation and positive for another, and that is the widest of several such stretches. But to count as hyperbolic it has to be larger in size than ε₂ in both, and no such range is 0.05 eV wide. Within that stretch it comes nearest at 6.44 eV, where ε is −2.4 + 9.4i nearly perpendicular to the ab plane and 2.9 + 11i at 3° from a.", "The remaining notes are on the crystal's structure and ground state.", "The ground state's bands, in r²SCAN+rVV10, touch or overlap only slightly, and that functional can close a real gap."]}, "run_times": {"this_property": ["r²SCAN+rVV10 single point with independent-particle optics (6 atoms, 384 k-points, 94 bands, k·p interpolation between the k-points): 88 s on 4 vCPUs (Intel Xeon)."]}}